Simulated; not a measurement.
{"formula": "Cd3BeS4", "space_group": "I-42m", "property": "spin–orbit splittings at the band edges", "method": {"name": "r²SCAN with spin–orbit coupling", "program": "dft", "known_error": "In our tests on 11 semiconductors with no atom heavier than tellurium, r²SCAN's split-off energies were typically 5% under the measured ones (in Carrier and Wei, arXiv:cond-mat/0403409), while its gaps are usually too narrow, and its spin splittings have had only one test against measurement (Sakano et al., arXiv:1205.3005)."}, "notes": ["The bands, and so the gap, were made self-consistent with spin–orbit coupling, with no atom moved.", "The remaining notes are on the crystal's structure and ground state.", "The gap in r²SCAN is typically 20 to 30% too narrow, by our tests."], "values": {"r²SCAN_gap_without_the_coupling_eV": 2.15, "r²SCAN_gap_with_the_coupling_eV": 2.13, "valence_top_at": "Γ", "conduction_bottom_at": "Γ", "valence_split_off_energy_eV": 0.059, "valence_spin_splitting_meV": 0, "valence_spin_splitting_coefficient_α_eV_Å": "under 0.05", "conduction_spin_splitting_meV": 0, "conduction_spin_splitting_coefficient_α_eV_Å": "under 0.05"}, "structure": {"cell": {"a": 5.632, "c": 11.123}, "sites": [["Cd", "2a", 0, 0, 0], ["Cd", "4d", 0, 0.5, 0.25], ["Be", "2b", 0, 0, 0.5], ["S", "8i", 0.2183, 0.2183, 0.3887]], "relaxed_in": "r²SCAN", "starting_structure": "a calculated one from the Alexandria database"}, "ground_state": {"method": "r²SCAN", "program": "dft", "energy_above_hull_meV_per_atom": 32, "magnetic_order": "none"}, "notes_on_the_results": {"notes": ["Without the coupling, the valence edge at Γ has three levels within 117 meV. With it, the second pair of levels there lies 31 meV lower than the first, and the third 144 meV lower. That fits one threefold level which the crystal field has split, with a split-off energy of 59 meV, though the levels' orbitals weren't examined.", "Without the coupling, the conduction edge isn't a threefold level that lies clear of the other bands, so it gets no split-off energy.", "Spins at the valence edge: the band's two branches lie within 1 meV of each other. Near Γ they have no splitting that is linear in k, or one with a coefficient under 0.05 eV Å.", "Spins at the conduction edge: the band's two branches lie within 1 meV of each other. Near Γ they have no splitting that is linear in k, or one with a coefficient under 0.05 eV Å."]}, "run_times": {"this_property": ["r²SCAN+SOC single point with band energies (8 atoms, 75 k-points, with a search for the band edges): 45 s on 16 vCPUs (Intel Xeon)."]}}